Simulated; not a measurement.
{"formula": "MgAu2Sn", "space_group": "Cmcm", "property": "Bader charges", "method": {"name": "r²SCAN, with Bader's analysis of the density", "program": "our DFT code", "known_error": "In our tests on over 100 crystals, our DFT code's and VASP's mean charges of an element differed by 0.01 e in the median, and by about 0.3 e at most, in perchlorates, where our DFT code's match a calculation with all the electrons."}, "notes": ["Sites are numbered by element in the order of the structure's list, and are given only where an element's atoms differ by 0.05 e or more.", "A Bader charge is not an oxidation state: in a salt it's usually smaller, and in an alloy it also counts how the atoms share the space.", "Our own script averages the atoms' charges, and gives any maximum of the density on a bond between two like atoms of a non-metal or metalloid to those atoms.", "Electrons between the atoms, as in an electride, count as an atom's unless the density has a maximum there.", "The values leave out spin–orbit coupling."], "caution": "The crystal's structure or ground state is in some doubt; see the notes after the results.", "values": {"mean_charges_e": {"Mg": 1.63, "Au": -1.11, "Sn": 0.59}, "charges_of_unlike_sites_e": {"Au1": -1.26, "Au2": -0.95}, "mean_basin_volumes_Å3": {"Mg": 5.8, "Au": 26.0, "Sn": 21.1}}, "structure": {"cell": {"a": 3.749, "b": 19.104, "c": 4.411}, "sites": [["Mg", "4c", 0, 0.0574, 0.25], ["Au", "4c", 0, 0.4462, 0.25], ["Au", "4c", 0, 0.6672, 0.25], ["Sn", "4c", 0, 0.8165, 0.25]], "relaxed_in": "r²SCAN", "starting_structure": "a calculated one from the Alexandria database"}, "ground_state": {"method": "r²SCAN", "program": "our DFT code", "energy_above_hull_meV_per_atom": 66, "magnetic_order": "none"}, "notes_on_the_results": {"notes": ["The remaining notes are on the crystal's structure and ground state.", "Learned potentials relaxed some other structures of this formula and put them higher, and DFT didn't calculate them, so one may still be lower."]}, "run_times": {"this_property": ["Our DFT code, r²SCAN single point with Bader charges (8 atoms, 560 k-points): 26 s on 4 vCPUs (AMD EPYC)."]}}